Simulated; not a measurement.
{"formula": "NaInTe2", "space_group": "I4/mcm", "property": "band gap under pressure", "method": {"name": "r²SCAN+rVV10, from cells of slightly less and more volume with the shape and atoms relaxed, at 0 K", "program": "dft", "known_error": "In our tests of r²SCAN on nine mostly stiff crystals without moments, the gap's dE/d ln V was on average 1.0 eV from the measured one and its dE/dP 7 meV per GPa, though a soft crystal's error per GPa can be many times that."}, "notes": ["The slopes leave out spin–orbit coupling, which can change them.", "The remaining notes are on the crystal's structure and ground state.", "Without spin–orbit coupling, a narrow gap in r²SCAN+rVV10 of a compound of Sb, Te, Hg or Tl can be too wide as well as too narrow."], "caution": "Some of these results are doubtful; see the notes after them.", "structure": {"cell": {"a": 8.279, "c": 7.198}, "sites": [["Na", "4a", 0, 0, 0.25], ["In", "4b", 0, 0.5, 0.25], ["Te", "8h", 0.1855, 0.6855, 0]], "relaxed_in": "r²SCAN+rVV10", "starting_structure": "a measured one from the Crystallography Open Database"}, "values": {"gap_slope_with_pressure_meV_per_GPa": -51.7, "gap_slope_with_log_volume_eV": 1.25, "least_direct_gap_slope_with_log_volume_eV": 0.76, "hydrostatic_bulk_modulus_GPa": 24.2}, "ground_state": {"method": "r²SCAN+rVV10", "program": "dft", "energy_above_hull_meV_per_atom": 0, "band_gap_eV": 0.96, "band_gap_with_spin_orbit_eV": 0.88, "magnetic_order": "none"}, "notes_on_the_results": {"notes": ["With 2% less and more volume (steps of 0.02 in ln V), and the shape and atoms relaxed, the pressure changes by +0.51 and −0.46 GPa, which is a bulk modulus of 24.2 GPa. Each 1% of volume changes a by 0.39% and c by 0.22%.", "The r²SCAN+rVV10 gap changes by −25 meV when squeezed and by +25 meV when stretched, so dE/d ln V is 1.25 eV and dE/dP is −51.7 meV per GPa.", "The least direct gap changes by −15 meV when squeezed and by +16 meV when stretched, so its dE/d ln V is 0.76 eV and its dE/dP is −31.2 meV per GPa.", "In this method a strain lowers the structure's energy, so it is mechanically unstable, and these results are for it with its symmetry kept.", "A slope of under 1 eV in the volume is within the method's error, so even its sign is unsure.", "The remaining notes are on the crystal's structure and ground state.", "Only estimates put some other structures of this formula higher, so one may still be lower. They rest partly on a stored DFT result in the DFT code's r²SCAN, shifted by a fit to the scale of the DFT code's r²SCAN+rVV10, and partly on a structure that a learned potential relaxed, and DFT didn't."]}, "run_times": {"this_property": ["r²SCAN+rVV10 relaxation in a fixed cell, 5 runs (8 atoms, 192 k-points): from 6 s (1 step) to 10 s (3 steps) on 16 vCPUs (AMD EPYC), summing to 40 s.", "r²SCAN+rVV10 single point with band energies, 3 runs (8 atoms, 5×5×5 k-mesh, bands at 30 k-points): 17 to 18 s each on 4 vCPUs (AMD EPYC), summing to 53 s.", "Together these used 14 vCPU-minutes."]}}